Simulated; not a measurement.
{"series": "Mn through openings in monolayer InSe", "what_changes": "the opening", "about": "These values are gathered from the members' own records, and the series may have further members that aren't given here. A pair of members is compared in the methods that have both. The methods disagree on it if two put it in opposite orders, each by more than any stated margin, and it's otherwise too close to tell if one is within that margin. Signs are counted likewise. A percentage is null where the mean size is within the margin. Agreement between methods doesn't show that they're right.", "quantities": [{"quantity": "the barrier for one neutral atom to pass through, from where it lands on the upper face (0 where it falls into the opening; a low one can hide a deep trap, as it leaves out the energy to get away), in eV", "methods_and_checks": ["Plane-wave PAW DFT in our DFT code, on a neutral, free-standing sheet. r²SCAN+rVV10 (in TaS₂ and NbS₂, rev-vdW-DF2) relaxed the minima and paths, which the learned potential PET-MAD-S 1.6 proposed, and the other functionals are single points at its structures. The barriers are unchecked, as we found no measured one for a metal's passage through a known opening. Against related measurements, mostly on supported sheets or bulk crystals, r²SCAN+rVV10 missed two of our marks. Taking a top under the free atom's energy plus 0.3 eV as passable, it gave 4 of 5 reported outcomes (3 of them inferred with DFT's help), but not the only one that was blocked, Au at bilayer silica. For K on graphene it gave a binding 46% (0.46 eV) stronger, and a height just over 7% lower, than those on graphite, against marks of 25% and 7%. It met our marks on 6 bond lengths in graphene's holes (1.2% off on average; 4 are EXAFS fits of N-doped carbon powders) and on adatoms' sites and magnetism (5 of 6 right, but not Co's site). The search can miss a lower path or minimum. A second one, with other random starts and twice the effort, moved 5 of 58 random cases' barriers by over 0.1 eV: one down by 0.4 eV (53%), and four up by 8 to 14%. Another learned potential led DFT to a barrier over 0.1 eV lower in 2 of 27 (by 4 to 5%), and to such a deeper minimum in 1 of 28 (by 7% of its binding). Cells about twice as large moved 10 barriers by 0.05 eV on average (1.5% of their mean, but 45% of the smallest), and their binding energies by up to 7%, though the cases that depend most on the k-mesh weren't among them. In 4 cases VASP, on the same structures, differed by up to 0.02 eV in the barrier (at most 8%) and up to 0.13 eV in the binding energy (29% of that one)."], "members": [{"member": "no defect", "note": "A trap lies on the path, out of which the atom has to climb about 0.7 eV in r²SCAN+rVV10, more than the barrier from above. A negative barrier means that those single points put the top's structure under the landing's, so that they show no barrier at that structure. The top is a crossing of two electronic states, and not a smooth saddle. Other functionals would put that crossing elsewhere, so their single points there are probably too low. The finer k-mesh moved r²SCAN+rVV10's barrier from 0.48 to 0.18 eV, so it probably depends on the cell's size too. On that mesh the guest leaves a band partly filled, which at this coverage costs an energy that a lone atom wouldn't pay.", "r²SCAN+rVV10": 0.18, "HSE06+rVV10": 0.4, "rev-vdW-DF2": -0.03, "RPBE": 0.06}, {"member": "one Se vacancy in the upper face", "note": "From below the atom can stop at a height of -4.1 Å, but a way that never rises more than 0.1 eV above that leads on to a minimum that is 0.30 eV lower, in r²SCAN+rVV10 on the coarser k-mesh. So that minimum is taken as the landing. A trap lies on the path, out of which the atom has to climb about 1.0 eV in r²SCAN+rVV10, more than the barrier from above. On the way from below the atom meets a trap, out of which it has to climb about 0.7 eV in r²SCAN+rVV10, more than the barrier from that side. In r²SCAN+rVV10 the cell's moment is 3 μB at the upper landing and 5 at the top, so the barrier assumes that the spin changes freely on the way. In r²SCAN+rVV10 the opening holds the atom 2.0 eV more tightly than the perfect sheet does, so getting away costs more than passing.", "r²SCAN+rVV10": 0.64, "HSE06+rVV10": 0.48, "rev-vdW-DF2": 0.66, "RPBE": 0.8}], "agreement": {"margin": 0.1, "all methods": {"on_each_member's_sign": {"agree": 1, "disagree": 0, "too_close_to_tell": 1}, "on_each_pair's_order": {"agree": 0, "disagree": 0, "too_close_to_tell": 1}}, "HSE06+rVV10 against r²SCAN+rVV10": {"on_each_member's_sign": {"agree": 2, "disagree": 0}, "on_each_pair's_order": {"agree": 0, "disagree": 0, "too_close_to_tell": 1}, "mean_difference": 0.03, "mean_absolute_difference_as_percent_of_the_mean_size": 46.3, "mean_absolute_difference_in_changes_between_members_as_percent_of_their_mean_size": 82.6}, "rev-vdW-DF2 against r²SCAN+rVV10": {"on_each_member's_sign": {"agree": 1, "disagree": 0, "too_close_to_tell": 1}, "on_each_pair's_order": {"agree": 1, "disagree": 0}, "mean_difference": -0.095, "mean_absolute_difference_as_percent_of_the_mean_size": 28.0, "mean_absolute_difference_in_changes_between_members_as_percent_of_their_mean_size": 50.0}, "RPBE against r²SCAN+rVV10": {"on_each_member's_sign": {"agree": 1, "disagree": 0, "too_close_to_tell": 1}, "on_each_pair's_order": {"agree": 1, "disagree": 0}, "mean_difference": 0.02, "mean_absolute_difference_as_percent_of_the_mean_size": 34.1, "mean_absolute_difference_in_changes_between_members_as_percent_of_their_mean_size": 60.9}}}, {"quantity": "the atom's binding energy in the deepest minimum that was found at the opening with the sheet's atoms in their places, from the free atom (positive where it binds), in eV", "methods_and_checks": ["Plane-wave PAW DFT in our DFT code, on a neutral, free-standing sheet. r²SCAN+rVV10 (in TaS₂ and NbS₂, rev-vdW-DF2) relaxed the minima and paths, which the learned potential PET-MAD-S 1.6 proposed, and the other functionals are single points at its structures. The barriers are unchecked, as we found no measured one for a metal's passage through a known opening. Against related measurements, mostly on supported sheets or bulk crystals, r²SCAN+rVV10 missed two of our marks. Taking a top under the free atom's energy plus 0.3 eV as passable, it gave 4 of 5 reported outcomes (3 of them inferred with DFT's help), but not the only one that was blocked, Au at bilayer silica. For K on graphene it gave a binding 46% (0.46 eV) stronger, and a height just over 7% lower, than those on graphite, against marks of 25% and 7%. It met our marks on 6 bond lengths in graphene's holes (1.2% off on average; 4 are EXAFS fits of N-doped carbon powders) and on adatoms' sites and magnetism (5 of 6 right, but not Co's site). The search can miss a lower path or minimum. A second one, with other random starts and twice the effort, moved 5 of 58 random cases' barriers by over 0.1 eV: one down by 0.4 eV (53%), and four up by 8 to 14%. Another learned potential led DFT to a barrier over 0.1 eV lower in 2 of 27 (by 4 to 5%), and to such a deeper minimum in 1 of 28 (by 7% of its binding). Cells about twice as large moved 10 barriers by 0.05 eV on average (1.5% of their mean, but 45% of the smallest), and their binding energies by up to 7%, though the cases that depend most on the k-mesh weren't among them. In 4 cases VASP, on the same structures, differed by up to 0.02 eV in the barrier (at most 8%) and up to 0.13 eV in the binding energy (29% of that one)."], "members": [{"member": "no defect", "note": "The top is a crossing of two electronic states, and not a smooth saddle. Other functionals would put that crossing elsewhere, so their single points there are probably too low. The finer k-mesh moved r²SCAN+rVV10's barrier from 0.48 to 0.18 eV, so it probably depends on the cell's size too. On that mesh the guest leaves a band partly filled, which at this coverage costs an energy that a lone atom wouldn't pay.", "r²SCAN+rVV10": 1.32, "HSE06+rVV10": 0.67, "rev-vdW-DF2": 1.56, "RPBE": 0.94}, {"member": "one Se vacancy in the upper face", "r²SCAN+rVV10": 2.74, "HSE06+rVV10": 2.03, "rev-vdW-DF2": 2.92, "RPBE": 2.44}], "agreement": {"margin": 0.1, "all methods": {"on_each_member's_sign": {"agree": 2, "disagree": 0}, "on_each_pair's_order": {"agree": 1, "disagree": 0}}, "HSE06+rVV10 against r²SCAN+rVV10": {"on_each_member's_sign": {"agree": 2, "disagree": 0}, "on_each_pair's_order": {"agree": 1, "disagree": 0}, "mean_difference": -0.68, "mean_absolute_difference_as_percent_of_the_mean_size": 33.5, "mean_absolute_difference_in_changes_between_members_as_percent_of_their_mean_size": 4.2}, "rev-vdW-DF2 against r²SCAN+rVV10": {"on_each_member's_sign": {"agree": 2, "disagree": 0}, "on_each_pair's_order": {"agree": 1, "disagree": 0}, "mean_difference": 0.21, "mean_absolute_difference_as_percent_of_the_mean_size": 10.3, "mean_absolute_difference_in_changes_between_members_as_percent_of_their_mean_size": 4.2}, "RPBE against r²SCAN+rVV10": {"on_each_member's_sign": {"agree": 2, "disagree": 0}, "on_each_pair's_order": {"agree": 1, "disagree": 0}, "mean_difference": -0.34, "mean_absolute_difference_as_percent_of_the_mean_size": 16.7, "mean_absolute_difference_in_changes_between_members_as_percent_of_their_mean_size": 5.6}}}]}